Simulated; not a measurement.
{"formula": "Ca(OH)2", "space_group": "P-3m1", "property": "relaxed structure and ground state", "method": {"name": "RPBE", "program": "dft", "in_general": "The crystal is relaxed with density functional theory in a plane-wave PAW code, using RPBE, a GGA functional, with spin. DFT starts from a learned potential's guess (PET-MAD or PET-OMat) where that lies near the starting structure, and from the starting structure too where the guess goes far. A few collinear magnetic orders are tried wherever a moment survives, and the relaxation keeps the starting symmetry unless such an order lowers it. All this is at 0 K, for perfectly ordered crystals, without zero-point energy, spin–orbit coupling, a Hubbard U or long-range dispersion forces."}, "caution": "Some of these results are doubtful; see the notes after them.", "values": {"volume_Å3_per_atom": 13.39, "density_g_per_cm3": 1.84, "formation_energy_eV_per_atom": -1.771, "band_gap_eV": 3.89, "least_direct_gap_eV": 3.89, "magnetic_order": "none"}, "structure": {"cell": {"a": 3.691, "c": 5.676}, "sites": [["Ca", "1a", 0, 0, 0], ["O", "2d", "1/3", "2/3", 0.2018], ["H", "2d", "1/3", "2/3", 0.3722]], "relaxed_in": "RPBE", "starting_structure": "a measured one from the Crystallography Open Database", "before_relaxation": {"space_group": "P-3m1", "cell": {"a": 3.589, "c": 4.911}, "sites": [["Ca", "1a", 0, 0, 0], ["O", "2d", "1/3", "2/3", 0.2341], ["H", "2d", "1/3", "2/3", 0.4285]]}}, "measured": ["Measured at an unlisted temperature: a = 3.589 Å and c = 4.911 Å (Acta Crystallographica B 49, 812, 1993; COD 1001769). The relaxed volume is 22.2% larger. In the measured cell, the relaxed fractional coordinates put every atom but H within 0.16 Å of its measured place, and every H within 0.28 Å. A measured place of H is often rough, above all where it was found with X-rays, which hardly see H and put it too near the atom that it is bonded to."], "notes_on_the_results": {"notes": ["Relaxed Ca(OH)₂: space group P-3m1, 5 atoms in the primitive cell, 13.39 Å³ per atom, 1.84 g/cm³", "Neighbours: Ca has 6 O at 2.42 Å [CaO₆ octahedron, angles 81 to 99°]. O has 1 H at 0.97 Å and 3 Ca at 2.42 Å. H has 1 O at 0.97 Å. The shortest Ca–Ca distance is 3.69 Å.", "The strongest bonds, judged by their lengths, form layers, and the shortest contact between those is H–H at 2.58 Å.", "Formation energy: −1.771 eV per atom, from fcc Ca (space group Fm-3m), O₂ molecules and H₂ molecules.", "Magnetism: no moments survive from a start with parallel spins.", "Band gap (RPBE): 3.89 eV, direct, at Γ."], "on_the_method": {"caveats": ["Its layers, chains or molecules are all but unbound in this functional, so its volume probably depends on where the relaxation stopped."]}}, "run_times": {"this_calculation": ["RPBE single point (5 atoms, 240 k-points, spin-polarised): 2 s on 4 vCPUs (Intel Xeon).", "RPBE relaxation, 3 runs (5 atoms): from 2 s (144 k-points, 2 steps) to 11 s (240 k-points, 20 steps) on 4 vCPUs (Intel Xeon), summing to 16 s.", "RPBE single point with band energies, 3 runs (5 atoms, 144 k-points): from 1 s (bands at 19 k-points) to 2 s (bands at 117 k-points) on 4 vCPUs (Intel Xeon), summing to 4 s.", "Together these used 88 vCPU-seconds."]}}